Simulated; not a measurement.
{"formula": "CaYAg2Ga4", "space_group": "Amm2", "property": "orbital make-up of the electronic states", "method": {"name": "r²SCAN, with Löwdin's projections of the states", "program": "our DFT code", "known_error": "In our tests on 61 crystals, our DFT code and VASP agreed within 0.05 eV on a centre and 1 point on a share nine times in ten, but another choice of orbitals often changes a share by 10 to 60% of itself, and typically moves a centre by 0.1 eV, or by 0.3 for an early metal's d and 0.7 for a metal's p."}, "notes": ["Our DFT code projects the states on free atoms' orbitals, made orthogonal by Löwdin's method, and our own script averages over energy, so counts and shares are approximate.", "A shell's centre is the mean energy of the middle 80% of its filled states, over all its element's atoms, and its marks are the means around their 10% and 90% points. Its count includes its share of the bonds, so a formally empty shell has one too.", "Energies are from the Fermi level, and states are counted down to −12 eV, or −17 for Y 4d, Ga 4s and Ga 4p. A shell may have gaps between its marks, so its centre is a mean and needn't be a level. Weight in a distant band can pull a mark far out, and the centre too.", "Densities of states are of both spins, and are converged to about 5%, except beside narrow peaks and in dips. Those at the Fermi level are averaged over about 0.1 eV, so beside a steep edge they take in its tail.", "The rest of the states lies in shells that aren't named, such as most elements' outer s, or in no orbital, as between the atoms. Most metals' empty p shells aren't projected on, so their neighbours' counts and shares take in part of that weight.", "The empty d shell of Ca is projected on for the shares, and not for the counts.", "The d shells of Ca and Y are wide enough to take in part of the neighbours' states, so their weight in the filled states and at the Fermi level can be too high."], "values": {"filled_shells": {"Y 4d": {"electrons_per_atom": 2.1, "centre_eV": -2.48, "lower_mark_eV": -7.0, "upper_mark_eV": -0.4}, "Ag 4d": {"electrons_per_atom": 9.7, "centre_eV": -5.5, "lower_mark_eV": -6.2, "upper_mark_eV": -4.5}, "Ga 4s": {"electrons_per_atom": 1.2, "centre_eV": -6.66, "lower_mark_eV": -9.2, "upper_mark_eV": -2.2}, "Ga 4p": {"electrons_per_atom": 2.5, "centre_eV": -2.92, "lower_mark_eV": -7.0, "upper_mark_eV": -0.7}}, "states_at_the_fermi_level_per_eV_per_atom": 0.27, "mean_states_per_eV_per_atom_in_ranges_from_the_fermi_level": {"−1.5 to 0 eV": 0.43, "−0.3 to 0 eV": 0.25, "0 to 0.3 eV": 0.34, "0 to 1.5 eV": 0.34}, "shares_at_the_fermi_level_percent": {"Ga 4p": 42, "Y 4d": 27, "Ca 3d": 12, "Ga 4s": 7, "Ag 4d": 5, "the rest": 6}, "states_at_the_fermi_level_per_eV_per_atom_of_its_element": {"Ca 3d": 0.26, "Y 4d": 0.6, "Ag 4d": 0.053, "Ga 4s": 0.039, "Ga 4p": 0.23}}, "structure": {"cell": {"a": 6.636, "b": 4.552, "c": 10.376}, "sites": [["Ca", "2a", 0, 0, 0], ["Y", "2b", 0.5, 0, 0.1906], ["Ag", "2a", 0, 0, 0.2953], ["Ag", "2b", 0.5, 0, 0.8936], ["Ga", "4c", 0.196, 0, 0.7116], ["Ga", "4c", 0.3073, 0, 0.4748]], "relaxed_in": "r²SCAN", "starting_structure": "a calculated one from the Open Quantum Materials Database"}, "ground_state": {"method": "r²SCAN", "program": "our DFT code", "energy_above_hull_meV_per_atom": 48, "magnetic_order": "none"}, "notes_on_the_results": {"notes": ["Within 1.5 eV of the Fermi level the density of states, per eV and atom and averaged over about 0.1 eV, is highest (0.59) at the lower end of that range. Within 1.5 eV of the Fermi level it is lowest (0.24) at −0.10 eV."]}, "run_times": {"this_property": ["Our DFT code, r²SCAN single point with density of states, 2 runs (8 atoms, 486 k-points, 2,560-point k-mesh for the density of states): 54 to 56 s each on 16 vCPUs (AMD EPYC).", "Of these, the runs added for the analysis of the shells (methods run: r²SCAN) used 14 vCPU-minutes.", "Of these, the runs added for the analysis of the Fermi level (methods run: r²SCAN) used 15 vCPU-minutes.", "A calculation may also rest on runs that weren't added for it."]}}